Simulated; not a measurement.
{"formula": "CaNi2B", "space_group": "P6_222", "property": "plasma frequency and Fermi velocity", "method": {"name": "r²SCAN", "program": "The DFT code and BoltzTraP2 26.3.1", "known_error": "In our tests on 28 metals, its plasma frequencies missed the measured ones by 13% in the median and were mostly too high, most of all in the magnets Fe and FeSn, at 1.7 and 2.6 times the measured."}, "notes": ["BoltzTraP2 interpolated the bands from 288 irreducible k-points. The sums over the Fermi surface are at 300 K, without spin–orbit coupling. The plasma frequency is Drude's, unscreened. All electrons are taken to have one mean free path λ, which isn't calculated. Correlations that make electrons heavier are left out."], "values": {"plasma_frequency_eV": 2.58, "rms_fermi_velocity_1e5_m_per_s": 2.6, "resistivity_times_mean_free_path_1e-16_ohm_m2": 20.3, "lowest_plasma_frequency_eV": 2.32, "highest_plasma_frequency_eV": 3.04, "resistivity_times_mean_free_path_along_best_axis_1e-16_ohm_m2": 15.5, "resistivity_times_mean_free_path_along_worst_axis_1e-16_ohm_m2": 24.0}, "structure": {"cell": {"a": 5.288, "c": 6.543}, "sites": [["Ca", "3c", 0.5, 0, 0], ["Ni", "6i", 0.1339, 0.2678, 0], ["B", "3d", 0.5, 0, 0.5]], "relaxed_in": "r²SCAN", "starting_structure": "a calculated one from the Alexandria database"}, "ground_state": {"method": "r²SCAN", "program": "dft", "energy_above_hull_meV_per_atom": 83, "magnetic_order": "none"}, "notes_on_the_results": {"notes": ["The plasma frequency is 2.32 eV in the ab plane and 3.04 along c, with a root mean square of 2.58. On their own k-mesh, these sums have 0.50 states per eV and atom at the Fermi level.", "The resistivity times λ is 24.0 × 10⁻¹⁶ Ω m² in the ab plane and 15.5 along c, with a harmonic mean of 20.3."]}, "run_times": {"this_property": ["r²SCAN single point with band energies (12 atoms, 384 k-points, bands at 48 k-points): 27 s on 4 vCPUs (Intel Xeon).", "r²SCAN single point with band energies, 4 runs (12 atoms, 384 k-points): from 17 s (bands at 120 k-points) to 22 s (bands at 320 k-points) on 16 vCPUs (AMD EPYC), summing to 74 s.", "BoltzTraP2, band interpolation and Boltzmann transport, 3 runs (12 atoms, 5 bands): from 3 s (48 irreducible k-points) to 3 s (288 irreducible k-points) on 4 vCPUs (Intel Xeon), summing to 9 s.", "Together these used 22 vCPU-minutes."]}}